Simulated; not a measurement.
{"formula": "CsPdCl3", "space_group": "Ibam", "property": "Seebeck coefficient against doping and temperature", "of": {"carriers": "electrons"}, "method": {"name": "Boltzmann equation at a constant relaxation time, on r²SCAN's bands with spin–orbit coupling and without rVV10", "program": "The DFT code and BoltzTraP2 26.3.1", "known_error": "In our only tests with gaps over 1 eV in r²SCAN, on three oxides and TiCoSb, whose gaps reach 2.2 eV, it fell short of all 14 measured coefficients, typically by a third. Our checks add no k-points between the lines that a note describes, so a value can occasionally be off by several times what they show, above all where many bands cross near an edge, as in a supercell."}, "notes": ["Each mass is that of one parabolic band with as many electrons and the same conductivity or Seebeck coefficient.", "While one sign of carrier conducts, the coefficient depends on how the relaxation time changes with energy, and not on its length. The second set of values has scattering in proportion to the density of states, which in doped crystals missed measurements by more, nearly always falling short, and sometimes had the wrong sign.", "The highest power factor is sought among the dopings of 10¹⁷ to 10²¹ per cm³ that give the coefficient the carriers' own sign, and leave the Fermi level within 0.5 eV of the gap.", "Doping only moves the Fermi level in the static crystal's bands, which is crude at 10²¹ per cm³. Phonon drag and polarons are left out, and whether the crystal can be so doped or so heated isn't calculated.", "The remaining notes are on the crystal's structure and ground state.", "In our tests on compounds of Rh, Ir, Pd, Pt or Au with oxygen or a halogen, the gap in r²SCAN+rVV10 was typically 30 to 50% narrower than HSE06's, which may itself be too wide."], "caution": "Some of these results are doubtful; see the notes after them.", "structure": {"cell": {"a": 10.597, "b": 13.689, "c": 8.204}, "sites": [["Cs", "8g", 0, 0.1767, 0.25], ["Pd", "8j", 0.1462, 0.4487, 0], ["Cl", "8j", 0.062, 0.6064, 0], ["Cl", "8j", 0.1522, 0.0065, 0], ["Cl", "8j", 0.2215, 0.292, 0]], "relaxed_in": "r²SCAN+rVV10", "starting_structure": "a calculated one from the Materials Project"}, "values": {"net_doping_per_cm3": [1e+18, 1e+19, 1e+20, 1e+21], "seebeck_coefficient_microvolt_per_K": {"300 K": [-714, -516, -322, -141], "600 K": [-767, -568, -370, -168], "900 K": [-783, -586, -387, -184]}, "seebeck_coefficient_with_scattering_by_density_of_states_microvolt_per_K": {"300 K": [-618, -421, -232, -103], "600 K": [-748, -550, -354, -177], "900 K": [-795, -598, -400, -208]}, "seebeck_coefficient_by_axis_microvolt_per_K": {"a": {"300 K": [-714, -516, -321, -134], "600 K": [-760, -562, -363, -160], "900 K": [-776, -578, -379, -175]}, "b": {"300 K": [-723, -525, -333, -164], "600 K": [-786, -587, -389, -188], "900 K": [-801, -604, -405, -202]}, "c": {"300 K": [-625, -427, -231, null], "600 K": [null, null, null, null], "900 K": [null, null, null, null]}}, "conductivity_over_relaxation_time_1e18_per_ohm_m_s": {"300 K": [0.0062, 0.062, 0.6, 5.1], "600 K": [0.0043, 0.043, 0.43, 3.9], "900 K": [0.0034, 0.034, 0.34, 3.1]}, "conductivity_over_relaxation_time_by_axis_1e18_per_ohm_m_s": {"a": {"300 K": [0.013, 0.13, 1.3, 11], "600 K": [0.0088, 0.088, 0.87, 7.7], "900 K": [0.0067, 0.066, 0.66, 5.9]}, "b": {"300 K": [0.005, 0.05, 0.48, 4.3], "600 K": [0.004, 0.04, 0.4, 3.7], "900 K": [0.0034, 0.034, 0.34, 3.2]}, "c": {"300 K": [0.00061, 0.006, 0.054, null], "600 K": [null, null, null, null], "900 K": [null, null, null, null]}}, "undoped_seebeck_coefficient_microvolt_per_K": {"900 K": -718}, "undoped_seebeck_coefficient_with_scattering_by_density_of_states_microvolt_per_K": {"900 K": -835}, "undoped_seebeck_coefficient_by_axis_microvolt_per_K": {"a": {"900 K": -825}, "b": {"900 K": -864}, "c": {"900 K": null}}, "undoped_conductivity_over_relaxation_time_1e18_per_ohm_m_s": {"900 K": 0.00023}, "undoped_conductivity_over_relaxation_time_by_axis_1e18_per_ohm_m_s": {"a": {"900 K": 0.00042}, "b": {"900 K": 0.00022}, "c": {"900 K": 5.1e-05}}, "undoped_carriers_of_each_sign_per_cm3": {"900 K": 5.8e+16}, "fermi_level_above_the_conduction_band_bottom_eV": {"300 K": [-0.15, -0.09, -0.02, 0.05], "600 K": [-0.36, -0.24, -0.12, 0.01], "900 K": [-0.58, -0.4, -0.22, -0.03]}, "conductivity_mass_in_electron_masses": {"300 K": [4.6, 4.6, 4.7, 5.5], "600 K": [6.5, 6.5, 6.6, 7.3], "900 K": [8.3, 8.3, 8.4, 9.2]}, "seebeck_mass_in_electron_masses": {"300 K": [5.5, 5.5, 5.6, 5.6], "600 K": [4.2, 4.2, 4.1, 3.6], "900 K": [3.2, 3.2, 3.1, 2.8]}, "highest_power_factor_over_relaxation_time_1e10_W_per_m_K2_s": {"300 K": 11, "600 K": 11, "900 K": 10}, "doping_at_that_power_factor_per_cm3": {"300 K": 7e+20, "600 K": 7e+20, "900 K": 9e+20}, "seebeck_coefficient_at_that_power_factor_microvolt_per_K": {"300 K": -171, "600 K": -196, "900 K": -198}, "gap_of_these_bands_eV": 1.66}, "ground_state": {"method": "r²SCAN+rVV10", "program": "dft", "energy_above_hull_meV_per_atom": 48, "magnetic_order": "none"}, "notes_on_the_results": {"notes": ["The bands have a gap of 1.66 eV, against a gap of 1.69 eV without spin–orbit coupling.", "Within 0.3 eV of their bottom, the conduction bands have minima at the zone-boundary point k = (0, 1, 0) (one valley), at the zone-boundary point k = (0, 0.5, 0.5) (one valley, 0.06 eV higher), at a point near k = (0.17, 1, 0) (2 valleys, 0.25 eV higher) and at a point near k = (0.18, 0.02, 0) (2 valleys, 0.29 eV higher). Here k is in the reciprocal axes of the conventional cell. Valleys with a barrier of under 15 meV between them count as one. Where two bands cross, the interpolation can make the crossing look like a valley.", "The sums count the calculated bands' states within 1.2 eV of the band edges, with BoltzTraP2's limit on the Fermi function's argument (fd._FD_XMAX) set to 60. For the second set, our script finds the mean squared velocity at each energy in bins of 0.005 meV, on up to eight randomly shifted k-meshes.", "BoltzTraP2 interpolated the bands from 534 k-points that symmetry leaves distinct, and misses further points near the edges by about 1 meV. The crystal's lattice planes lie up to 8.4 Å apart, so each k-point near a band edge was put on a line of 16 across the zone, at right angles to those planes. As a check, the sums were repeated with lines of half as many, with other random shifts. That changes the given tables of Seebeck coefficients and conductivities by 4% or less, with a coefficient's size taken as at least 86 μV/K and at most 500. Any that it changes by over 5%, or doesn't give, is null, as is an axis's coefficient wherever its conductivity is. So is any mass or power factor that rests on one, or itself changes by over 10%, or whose best doping isn't settled.", "The undoped values hang on the gap, and the coefficient above all on the assumption that electrons and holes have the same relaxation time. At 900 K they hold only for a perfect crystal, since a real one's defects can outnumber so few carriers. At 300 and 600 K so few carriers cross the gap that they aren't given.", "The values without an axis are for grains of all orientations side by side. It can conduct under 5% as well along c as it does at best, so the coefficient there is of little use.", "The remaining notes are on the crystal's structure and ground state.", "The crystal lies 48 meV per atom above another structure of this formula, one from the Materials Project in space group Pm-3m."]}, "run_times": {"this_property": ["r²SCAN single point, 2 runs (20 atoms): 16 s (3×3×3 k-mesh) and 25 s (72 k-points) on 4 vCPUs (AMD EPYC).", "r²SCAN single point with band energies (20 atoms, 3×3×3 k-mesh, bands at 35 k-points): 11 s on 16 vCPUs (AMD EPYC).", "r²SCAN single point with band energies (20 atoms, 3×3×3 k-mesh, bands at 4 k-points): 17 s on 4 vCPUs (AMD EPYC).", "r²SCAN+SOC single point with band energies, 3 runs (20 atoms, 3×3×3 k-mesh): from 25 s (bands at 4 k-points) to 54 s (bands at 56 k-points) on 16 vCPUs (Intel Xeon), summing to 1.9 min.", "r²SCAN+SOC single point with band energies, 3 runs (20 atoms, 3×3×3 k-mesh): from 2.0 min (bands at 162 k-points) to 6.5 min (bands at 163 k-points) on 16 vCPUs (Intel Xeon), summing to 15 min.", "BoltzTraP2, band interpolation and Boltzmann transport, 2 runs (20 atoms, 21 bands): 18 s (534 irreducible k-points) and 18 s (242 irreducible k-points) on 4 vCPUs (Intel Xeon).", "BoltzTraP2, band interpolation and search for valleys (20 atoms, 21 bands, 53 irreducible k-points): 2 s on 4 vCPUs (AMD EPYC).", "Together these used 4.7 vCPU-hours."]}}